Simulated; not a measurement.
{"formula": "Ag2HgGeTe2Se2", "space_group": "C2", "property": "point defect", "of": {"defect": "Se vacancy"}, "method": {"name": "HSE06 supercell at one k-point, with the atoms held where r²SCAN+rVV10 left them after a search in PBEsol, and corrected for its size", "program": "VASP 6.6.1, with our DFT code for the band gap and the permittivities, and pydefect 0.10.1 for the correction", "known_error": "Seven anion vacancies' levels were 0.5 eV from measured ones on average."}, "notes": ["Only the nearest neighbours are listed, so longer bonds may be left out.", "The remaining notes are on the crystal's structure and ground state.", "The ground state's two gaps alone don't show whether spin–orbit coupling has inverted the bands.", "r²SCAN+rVV10 puts Cu's and Ag's filled d levels too high, so such a compound's gap is typically 0.6 to 1.1 eV too narrow, and can close."], "caution": "Some of these results are doubtful; see the notes after them.", "values": {"host_band_gap_eV": 0.58, "stable_charges": [0], "further_charges_may_be_stable": true, "transition_levels": []}, "structure": {"cell": {"a": 13.499, "b": 6.108, "c": 6.079, "beta": 115.28}, "sites": [["Ag", "4c", 0.2451, 0, 0.2891], ["Hg", "2a", 0, 0.4065, 0], ["Ge", "2b", 0, 0.9214, 0.5], ["Te", "4c", 0.1357, 0.1824, 0.8364], ["Se", "4c", 0.1112, 0.7208, 0.3556]], "relaxed_in": "r²SCAN+rVV10", "starting_structure": "a calculated one from the Open Quantum Materials Database"}, "ground_state": {"method": "r²SCAN+rVV10", "program": "our DFT code", "energy_above_hull_meV_per_atom": 32, "magnetic_order": "none"}, "notes_on_the_results": {"notes": ["Charges from +2 to 0 were calculated, in a supercell of 48 atoms whose images lie 11.5 Å apart. There, at one mean-value k-point, away from Γ, VASP relaxed seven defect structures with PBEsol, and then, with r²SCAN+rVV10, the best at each charge that the defect held. A relaxation stops, often at its first step in the second functional, once it is predicted to gain under 4 meV more in the first or 8 meV in the second, and that gain is counted. One that runs out of steps may have up to 50 meV left. The size correction (after Kumagai and Oba) uses a static permittivity taken as 13.1 to 18.6 by axis. In our DFT code's perturbation theory with r²SCAN a polar vibration is too near zero in frequency to fix the permittivity, and that vibration is taken as real and very soft. That functional gives this crystal a direct gap of only 0.24 eV, so the permittivity is a rough one, from a coarse k-mesh that avoids the points of high symmetry.", "VASP then ran HSE06 on one of the defect's structures and on the perfect cell, with the atoms held. Those are the states that were stable in r²SCAN or might become so, and the hybrid hasn't tested any other charge. The valence-band top is the perfect cell's highest level, moved by r²SCAN's step from its k-point to the true top, and the gap of 0.6 eV is HSE06's by our DFT code. These values leave out spin–orbit coupling, which narrows the ground state's gap by 0.10 eV.", "The defect is neutral at every Fermi level, with no level found in the gap. No positive state was found to be stable in the gap. No negative state was found to be stable in the gap.", "Counting from the valence-band top, the study from r²SCAN+rVV10's energies, in the same gap, has no level in the gap.", "At a charge of 0, one Ag atom nearby moves 1.0 Å towards the site, and then has 1 Ge at 2.77 Å, 1 Ag at 2.78 Å, 2 Te at 2.85 to 2.90 Å and 1 Se at 2.95 Å, while one other Ag atom moves 0.7 Å towards the site.", "No run was made at a negative charge, since the search stops where PBEsol shows no level of the defect's own for more electrons, so such a state isn't ruled out.", "The remaining notes are on the crystal's structure and ground state.", "The crystal's relaxation moved far from the starting structure."]}, "run_times": {"this_property": ["Our DFT code, r²SCAN single point, 2 runs (8 atoms): 12 s (48 k-points) and 23 s (200 k-points) on 4 vCPUs (AMD EPYC).", "Our DFT code, r²SCAN single point with band energies (8 atoms, 96 k-points, bands at 185 k-points): 17 s on 16 vCPUs (AMD EPYC).", "Our DFT code, r²SCAN single point with band energies (8 atoms, 96 k-points, bands at 5 k-points): 19 s on 4 vCPUs (AMD EPYC).", "Our DFT code, HSE06 single point with band energies, 2 runs (8 atoms, 75 k-points): 2.0 min (bands at 3 k-points) and 3.2 min (bands at 5 k-points) on 16 vCPUs.", "Our DFT code, HSE06 single point (8 atoms, 75 k-points): 2.5 min on 16 vCPUs (Intel Xeon Platinum 8488C).", "Our DFT code, r²SCAN single point with band energies (8 atoms, 75 k-points, bands at 4 k-points): 24 s on 4 vCPUs (Intel Xeon 6975P-C).", "Our DFT code, r²SCAN DFPT permittivity and Born charges with their ground state (8 atoms, 42 k-points): 9.4 min on 4 vCPUs (AMD EPYC 9R45).", "Our DFT code, r²SCAN DFPT Γ-point phonons with their ground state (8 atoms, 42 k-points): 92 min on 4 vCPUs (AMD EPYC 7R32).", "pydefect, finite-size charge corrections, 5 runs: 2 to 3 s each on 4 vCPUs, summing to 12 s.", "Its runs, timed or not, include those on the perfect crystal, and the semilocal search for the defect's structures."]}}